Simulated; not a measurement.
{"formula": "NiP2O7", "space_group": "P2_1", "property": "phonon spectrum", "method": {"name": "harmonic phonons by finite displacements in r²SCAN+U", "program": "The DFT code for the forces and phonopy 4.13 for the dynamical matrices, with our own scripts for the force constants, their interpolation and the sums", "known_error": "In our tests of r²SCAN on insulators without moments, the highest optical frequency at Γ, without any longitudinal shift, was typically 1.3% from the measured one (91 crystals) and the entropy at 298 K 1.2% (62), with nine in ten within about 6 and 4%, but one soft polar mode was 30% too low. Those tests had phonopy's usual interpolation, and not this one, which hasn't been tested against measurement. It's least sure for the softest sound waves, which it can make too stiff or too soft, and so for the displacements, above all in layers, chains or molecules."}, "notes": ["The force constants are from frozen waves at 8 distinct wavevectors, on a superlattice that is at least 9 Å across.", "The LO–TO splitting is from Born charges and ε∞ found by perturbation theory with r²SCAN+U.", "The optical frequencies at Γ are without the shift of the longitudinal modes.", "On a superlattice under 10 Å across the displacements may be off by 5% or more, since it has few of the long waves on which they rest.", "The sums over the modes are given whether or not the crystal survives to each temperature, and leave out anharmonicity and thermal expansion.", "An instability between the calculated wavevectors could be missed, as could a weak one to a uniform strain.", "The Debye temperature is that of a Debye spectrum with the same mean frequency, and can lie far from the usual one, which rests on the sound waves.", "Wavevectors q are in the reciprocal axes of the conventional cell.", "The remaining notes are on the crystal's structure and ground state.", "In a compound of low-spin Fe, Co or Ni without moments, the gap in r²SCAN+U can be too wide as well as too narrow."], "caution": "The crystal's structure or ground state is in some doubt; see the notes after the results.", "values": {"has_imaginary_modes": false, "highest_frequency_cm-1": 1192, "optical_frequencies_at_gamma_cm-1": [85, 94, 114, 158, 195, 207, 211, 223, 226, 255, 261, 272, 273, 284, 285, 326, 328, 336, 363, 368, 379, 402, 403, 406, 424, 441, 453, 458, 473, 489, 501, 514, 515, 527, 545, 550, 563, 602, 602, 606, 634, 760, 776, 922, 957, 972, 982, 989, 991, 1030, 1034, 1054, 1067, 1097, 1099, 1122, 1169], "highest_longitudinal_frequency_at_gamma_cm-1": 1192, "frequencies_at_zone_boundary_cm-1": {"q = (0, 1/2, 0)": [65, 65, 99, 99, 113, 113, 148, 148, 193, 193, 227, 227, 257, 257, 271, 271, 299, 299, 319, 319, 347, 347, 380, 380, 398, 398, 429, 429, 439, 439, 473, 473, 484, 484, 518, 518, 535, 535, 571, 571, 602, 602, 622, 622, 771, 771, 940, 940, 979, 979, 1005, 1005, 1044, 1044, 1070, 1070, 1109, 1109, 1157, 1157], "q = (0, 0, 1/2)": [69, 81, 98, 110, 130, 139, 161, 166, 185, 214, 218, 228, 240, 252, 257, 266, 278, 305, 311, 315, 338, 351, 364, 365, 393, 415, 424, 436, 452, 462, 472, 484, 484, 491, 505, 510, 535, 544, 571, 575, 590, 600, 607, 645, 763, 767, 924, 950, 976, 984, 1010, 1025, 1032, 1037, 1066, 1072, 1108, 1119, 1149, 1160], "q = (0, 1/2, 1/2)": [71, 71, 97, 97, 114, 114, 178, 178, 192, 192, 227, 227, 251, 251, 267, 267, 290, 290, 315, 315, 341, 341, 378, 378, 397, 397, 426, 426, 448, 448, 476, 476, 492, 492, 519, 519, 535, 535, 554, 554, 599, 599, 630, 630, 765, 765, 946, 946, 981, 981, 994, 994, 1038, 1038, 1072, 1072, 1101, 1101, 1161, 1161], "q = (1/2, 1/2, 1/2)": [88, 88, 134, 134, 171, 171, 198, 198, 208, 208, 230, 230, 247, 247, 266, 266, 284, 284, 300, 300, 341, 341, 369, 369, 387, 387, 416, 416, 433, 433, 474, 474, 491, 491, 503, 503, 548, 548, 581, 581, 603, 603, 634, 634, 765, 765, 937, 937, 983, 983, 1009, 1009, 1029, 1029, 1060, 1060, 1105, 1105, 1166, 1166], "q = (1/2, 0, 0)": [99, 106, 125, 152, 161, 165, 173, 192, 205, 212, 228, 250, 252, 254, 264, 279, 283, 302, 302, 309, 323, 336, 356, 365, 374, 381, 412, 420, 432, 442, 454, 474, 483, 494, 517, 526, 546, 556, 579, 586, 593, 608, 624, 634, 764, 766, 924, 947, 977, 989, 1013, 1017, 1026, 1038, 1050, 1065, 1106, 1111, 1156, 1169], "q = (1/2, 1/2, 0)": [109, 109, 136, 136, 147, 147, 196, 196, 207, 207, 231, 231, 252, 252, 283, 283, 289, 289, 313, 313, 330, 330, 363, 363, 376, 376, 412, 412, 431, 431, 457, 457, 499, 499, 521, 521, 550, 550, 577, 577, 598, 598, 633, 633, 766, 766, 939, 939, 984, 984, 996, 996, 1030, 1030, 1071, 1071, 1098, 1098, 1170, 1170], "q = (1/2, 0, 1/2)": [109, 123, 137, 139, 154, 156, 183, 189, 199, 209, 218, 224, 243, 246, 264, 275, 278, 302, 326, 329, 337, 347, 353, 361, 380, 384, 401, 409, 436, 450, 461, 475, 482, 491, 513, 516, 544, 550, 569, 577, 592, 609, 630, 643, 764, 765, 926, 957, 981, 982, 990, 992, 1036, 1041, 1058, 1077, 1083, 1111, 1150, 1189]}, "dispersion_cm-1": {"(ζ, 0, 0)": {"ζ = 0": [0, 0, 0, 85, 94, 114, 158, 196, 207, 212, 224, 226, 255, 262, 272, 273, 285, 285, 326, 328, 336, 367, 368, 382, 402, 403, 406, 428, 441, 458, 459, 473, 499, 501, 514, 516, 527, 548, 550, 563, 602, 606, 606, 634, 760, 778, 922, 962, 982, 989, 990, 1019, 1030, 1054, 1056, 1072, 1099, 1122, 1145, 1184], "ζ = 1/4*": [64, 83, 109, 121, 135, 147, 170, 182, 202, 205, 223, 226, 250, 258, 270, 274, 291, 306, 309, 328, 334, 353, 356, 372, 383, 398, 414, 417, 436, 454, 461, 468, 489, 491, 512, 516, 542, 548, 578, 584, 599, 603, 612, 630, 759, 776, 933, 946, 981, 993, 997, 1020, 1033, 1037, 1058, 1064, 1103, 1115, 1150, 1176], "ζ = 1/2": [99, 106, 125, 152, 161, 165, 173, 192, 205, 212, 228, 250, 252, 254, 264, 279, 283, 302, 302, 309, 323, 336, 356, 365, 374, 381, 412, 420, 432, 442, 454, 474, 483, 494, 517, 526, 546, 556, 579, 586, 593, 608, 624, 634, 764, 766, 924, 947, 977, 989, 1013, 1017, 1026, 1038, 1050, 1065, 1106, 1111, 1156, 1169]}, "(0, ζ, 0)": {"ζ = 0": [0, 0, 0, 85, 94, 115, 161, 195, 208, 211, 223, 226, 255, 261, 272, 273, 284, 289, 328, 330, 336, 363, 369, 379, 403, 403, 407, 424, 441, 453, 458, 474, 489, 501, 515, 524, 530, 545, 550, 568, 602, 603, 610, 634, 766, 776, 929, 957, 972, 983, 991, 1012, 1034, 1054, 1067, 1079, 1097, 1120, 1143, 1169], "ζ = 1/4*": [39, 60, 63, 84, 96, 118, 149, 182, 203, 203, 224, 227, 251, 261, 271, 278, 289, 296, 318, 327, 336, 363, 376, 379, 398, 402, 414, 421, 445, 453, 460, 474, 483, 497, 517, 520, 532, 539, 561, 571, 602, 602, 614, 631, 768, 774, 932, 951, 974, 982, 997, 1010, 1036, 1051, 1067, 1076, 1101, 1117, 1148, 1165], "ζ = 1/2": [65, 65, 99, 99, 113, 113, 148, 148, 193, 193, 227, 227, 257, 257, 271, 271, 299, 299, 319, 319, 347, 347, 380, 380, 398, 398, 429, 429, 439, 439, 473, 473, 484, 484, 518, 518, 535, 535, 571, 571, 602, 602, 622, 622, 771, 771, 940, 940, 979, 979, 1005, 1005, 1044, 1044, 1070, 1070, 1109, 1109, 1157, 1157]}, "(0, 0, ζ)": {"ζ = 0": [0, 0, 0, 85, 94, 114, 158, 195, 207, 212, 224, 226, 255, 261, 272, 273, 284, 285, 326, 328, 341, 364, 368, 379, 402, 403, 406, 426, 442, 454, 458, 473, 489, 501, 514, 521, 527, 548, 561, 563, 602, 603, 606, 639, 760, 776, 922, 961, 975, 982, 989, 1030, 1032, 1054, 1057, 1078, 1099, 1122, 1143, 1170], "ζ = 1/4*": [48, 59, 76, 93, 101, 131, 151, 189, 196, 214, 224, 232, 238, 258, 261, 273, 285, 295, 320, 323, 332, 359, 367, 371, 394, 411, 421, 436, 442, 452, 467, 474, 487, 502, 509, 517, 529, 547, 565, 569, 596, 602, 606, 642, 761, 772, 925, 956, 974, 984, 998, 1031, 1032, 1041, 1064, 1075, 1104, 1121, 1146, 1165], "ζ = 1/2": [69, 81, 98, 110, 130, 139, 161, 166, 185, 214, 218, 228, 240, 252, 257, 266, 278, 305, 311, 315, 338, 351, 364, 365, 393, 415, 424, 436, 452, 462, 472, 484, 484, 491, 505, 510, 535, 544, 571, 575, 590, 600, 607, 645, 763, 767, 924, 950, 976, 984, 1010, 1025, 1032, 1037, 1066, 1072, 1108, 1119, 1149, 1160]}}, "density_of_states": {"bin_width_cm-1": 100, "percent_of_modes": [3, 11, 15, 13, 14, 11, 5, 3, 0, 8, 9, 6]}, "mean_frequency_cm-1": 531, "mean_frequency_by_element_cm-1": {"Ni": 353, "P": 610, "O": 533}, "debye_temperature_of_the_mean_frequency_K": 1018, "widest_gap_cm-1": 143, "branch_groups": [{"branches": 44, "range_cm-1": [0, 645], "kinetic_energy_percent": {"O": 70, "P": 17, "Ni": 14}}, {"branches": 2, "range_cm-1": [756, 779], "kinetic_energy_percent": {"O": 55, "P": 44}}, {"branches": 14, "range_cm-1": [922, 1192], "kinetic_energy_percent": {"O": 73, "P": 27}}], "zero_point_energy_meV_per_atom": 98.7, "vibrational_free_energy_meV_per_atom": {"50 K": 99, "100 K": 98, "200 K": 92, "298 K": 81, "600 K": 18, "1000 K": -117}, "vibrational_entropy_J_per_K_mol_atoms": {"50 K": 0.6, "100 K": 2.7, "200 K": 8.1, "298 K": 13.4, "600 K": 26.4, "1000 K": 37.9}, "isochoric_heat_capacity_J_per_K_mol_atoms": {"50 K": 1.5, "100 K": 4.9, "200 K": 11.2, "298 K": 15.4, "600 K": 21.2, "1000 K": 23.4}, "isochoric_specific_heat_at_298_K_J_per_g_K": 0.66, "mean_on_site_force_constant_N_per_m": {"Ni": 525, "P": 898, "O": 367}, "rms_displacement_along_one_axis_at_298_K_Å": {"Ni": 0.059, "P": 0.064, "O": 0.089}, "rms_displacement_along_one_axis_at_0_K_Å": {"Ni": 0.034, "P": 0.039, "O": 0.056}, "rms_displacement_by_axis_at_298_K_Å": {"Ni": {"a": 0.056, "b": 0.059, "c": 0.059}, "P": {"a": 0.061, "b": 0.066, "c": 0.065}, "O": {"a": 0.089, "b": 0.083, "c": 0.094}}}, "structure": {"cell": {"a": 4.621, "b": 7.582, "c": 6.729, "beta": 105.83}, "sites": [["Ni", "2a", 0.2213, 0, 0.2282], ["P", "2a", 0.2255, 0.7323, 0.6005], ["P", "2a", 0.3892, 0.3213, 0.008], ["O", "2a", -0.0584, 0.6932, 0.6678], ["O", "2a", 0.1497, 0.4623, 0.9625], ["O", "2a", 0.1103, 0.8353, 0.4013], ["O", "2a", 0.2825, 0.1308, 0.0108], ["O", "2a", 0.4238, 0.8679, 0.7619], ["O", "2a", 0.4122, 0.5672, 0.5885], ["O", "2a", 0.4019, 0.8119, 0.1335]], "relaxed_in": "r²SCAN+U (U = 2.4 eV on Ni)", "starting_structure": "a calculated one from the Alexandria database"}, "ground_state": {"method": "r²SCAN+U", "program": "dft", "energy_above_hull_meV_per_atom": 193, "magnetic_order": "none"}, "notes_on_the_results": {"notes": ["For the interpolation, each force constant, apart from the dipoles' part, which is summed by Ewald's method, is shared among its pair's periodic images, with weights that fall as the seventh power of their distance, and the shares are then adjusted to meet Born and Huang's conditions of rotational invariance and zero stress. That leaves the modes at the superlattice's own wavevectors as they were calculated.", "The zone's boundary is listed only where a wave doubles the cell. The softest mode there has 72% of its kinetic energy on O, 15% on P and 13% on Ni. O moves furthest.", "The dispersion's lines are in the reciprocal axes of the conventional cell, and run from Γ up to the wave that doubles the primitive cell. A point with * is interpolated, which is least sure for the lowest branches, and can make a real mode imaginary, or an imaginary one real. At ζ = 0 the longitudinal modes have their shift for that direction. On a superlattice under 10 Å across, a low mode with * can be off by half or more, as one was in our test of HfVGe.", "The remaining notes are on the crystal's structure and ground state.", "The crystal's relaxation moved far from the starting structure."]}, "run_times": {"this_property": ["r²SCAN+U single point (20 atoms, 96 k-points): 74 s on 4 vCPUs (Intel Xeon).", "r²SCAN+U single point, 270 runs: from 7 s (20 atoms, 96 k-points) to 63 s (40 atoms, 48 k-points) on 16 vCPUs, summing to 2.0 h.", "r²SCAN+U DFPT permittivity and Born charges with their ground state (20 atoms, 96 k-points, further k-points of its own for the field's response): 3.0 min on 16 vCPUs (Intel Xeon).", "phonopy, phonon spectrum and thermal properties from given force constants (20 atoms): 14 s on 4 vCPUs (Intel Xeon).", "phonopy, phonon spectrum and thermal properties from given force constants (20 atoms): 67 s on 1 vCPU (Intel Xeon).", "phonopy, phonon density of states from given force constants (20 atoms): 21 s on 1 vCPU (Intel Xeon).", "phonopy, phonon dispersion from given force constants (20 atoms): 1 s on 1 vCPU (Intel Xeon).", "Together these used 33 vCPU-hours."]}}